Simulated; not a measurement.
{"formula": "C13H12Br2N4OPb", "space_group": "P-1", "property": "refractive index and optical absorption", "method": {"name": "r²SCAN+rVV10 by independent particles, moved to HSE06's gap, without excitons, local fields, phonons or spin–orbit coupling", "program": "dft", "known_error": "In our tests on 54 crystals with direct gaps over 1.2 eV, it missed the refractive index measured below the gap by 3% on average, while Abbe numbers were about a quarter too high, and absorption near the edge was often only half the measured."}, "notes": ["Local fields would lower the index and the absorption most for light polarised perpendicular to its layers. In our tests on four layered semiconductors, that index less the one within the layers was 0.2 to 0.6 too high, so a large birefringence may be half the real one, and a small one many times too small or of the wrong sign. If p, d or f levels of Pb form a band edge, spin–orbit coupling mixes them, which can brighten a weak or forbidden transition, though not one that parity forbids, and can shrink the spread between polarisations.", "The onsets share the error of HSE06's gap. In our tests on 150 semiconductors to which it gave 1 to 4 eV, HSE06 missed the measured gap by 0.3 eV on average, and was up to about 1 eV too narrow in ionic ones.", "In our tests on five halides of Tl or Pb, HSE06's gap with the coupling was 0.4 to 1.0 eV narrower than the measured one.", "Coordinates of k are in the reciprocal axes of the conventional cell.", "The remaining notes are on the crystal's structure and ground state.", "The gap in r²SCAN+rVV10 is typically 20 to 30% too narrow, by our tests."], "values": {"refractive_index_at_long_wavelengths": 1.93, "electronic_permittivity": 3.74, "refractive_index_at_589_nm": 2.02, "refractive_index_at_589_nm_by_polarisation": {"at 41° from b": 1.74, "at 24° from a": 2.03, "at 38° from c": 2.26}, "birefringence_at_long_wavelengths": 0.418, "birefringence_at_589_nm": 0.514, "abbe_number": 13, "onset_of_direct_absorption_at_1_per_μm_eV": 3.07, "onset_above_band_gap_eV": 0.01, "onset_of_direct_absorption_at_10_per_μm_eV": 3.62, "direct_absorption_at_589_nm_per_μm": 0, "efficiency_of_an_ideal_solar_cell_0.5_μm_thick_by_direct_absorption_percent": 3.7}, "structure": {"cell": {"a": 8.211, "b": 8.58, "c": 10.857, "alpha": 101.19, "beta": 92, "gamma": 95.13}, "sites": [["Pb", "2i", 0.1199, 0.1652, 0.1659], ["C", "2i", 0.0111, 0.7827, 0.4332], ["C", "2i", 0.0656, 0.8576, 0.3368], ["C", "2i", 0.122, 0.6959, 0.4984], ["C", "2i", 0.1241, 0.5343, 0.7696], ["C", "2i", 0.1509, 0.2031, 0.5341], ["C", "2i", 0.1762, 0.3791, 0.9306], ["C", "2i", 0.1838, 0.0482, 0.6922], ["C", "2i", 0.2401, 0.4517, 0.8361], ["C", "2i", 0.2492, 0.1183, 0.5975], ["C", "2i", 0.2724, 0.643, 0.4354], ["C", "2i", 0.4024, 0.4324, 0.8071], ["C", "2i", 0.4172, 0.2726, 0.9639], ["C", "2i", 0.4917, 0.3415, 0.8719], ["O", "2i", 0.0204, 0.4631, 0.2025], ["N", "2i", 0.0287, 0.0596, 0.7235], ["N", "2i", 0.0779, 0.6711, 0.6067], ["N", "2i", 0.182, 0.5967, 0.672], ["N", "2i", 0.2625, 0.2927, 0.9932], ["H", "2i", 0.05, 0.3889, 0.9543], ["H", "2i", 0.1909, 0.8544, 0.308], ["H", "2i", 0.1997, 0.2589, 0.4601], ["H", "2i", 0.2433, 0.6034, 0.3349], ["H", "2i", 0.257, 0.9813, 0.7446], ["H", "2i", 0.3054, 0.6214, 0.6657], ["H", "2i", 0.3181, 0.5442, 0.4715], ["H", "2i", 0.371, 0.7405, 0.4505], ["H", "2i", 0.3749, 0.1053, 0.5734], ["H", "2i", 0.382, 0.6767, 0.1469], ["H", "2i", 0.4601, 0.4872, 0.7355], ["H", "2i", 0.4828, 0.1998, 0.0161], ["Br", "2i", 0.195, 0.8747, 0.9956], ["Br", "2i", 0.4505, 0.1865, 0.2972]], "relaxed_in": "r²SCAN+rVV10", "starting_structure": "a measured one from the Crystallography Open Database"}, "ground_state": {"method": "r²SCAN+rVV10", "program": "dft", "energy_above_hull_meV_per_atom": 219, "magnetic_order": "none"}, "notes_on_the_results": {"notes": ["Every transition is moved up by 0.77 eV, which makes the least direct gap 3.07 eV, as in HSE06. That is also its band gap, to within 0.02 eV.", "The transition across r²SCAN+rVV10's least direct gap, at the zone-boundary point k = (0.5, 0, 0), is weak: its Kane energy 2|p|²/m is 0.26 eV, as a mean over polarisations. The first transition at that point whose mean Kane energy is 1 eV or more lies 0.54 eV higher.", "Some polarisation reaches 1 per μm at 3.07 eV, and at 3.82 eV all of them do, a spread of 0.76 eV. The first polarisation lies at 12° from c and the last at 47° from b, 73° apart.", "Up to 10 eV, the mean ε₂, smoothed by 0.1 eV, has peaks of 2.6 at 3.7 eV, 4.3 at 5.5 eV and 4.2 at 6.6 eV.", "Sunlight (AM1.5G) offers 1.6 mA/cm² above the band gap of 3.06 eV, of which a film 500 nm thick on a mirror, with no reflection at its front, absorbs 1.5. With only the radiative loss of a perfect absorber with that gap, a film's efficiency would be 3.7%."]}, "run_times": {"this_property": ["HSE06 single point with band energies (66 atoms, 12 k-points, bands at 7 k-points): 41 s on 32 vCPUs (AMD EPYC).", "r²SCAN+rVV10 single point with independent-particle optics (66 atoms, 30 k-points, 290 bands, k·p interpolation between the k-points): 71 s on 16 vCPUs (AMD EPYC).", "r²SCAN+rVV10 single point with independent-particle optics (66 atoms, 30 k-points, 1 k-point for the optics, 88 empty bands): 40 s on 16 vCPUs (AMD EPYC).", "Together these used 51 vCPU-minutes."]}}